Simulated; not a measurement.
{"formula": "Tl2TiF6", "space_group": "P-3m1", "property": "Seebeck coefficient against doping and temperature", "of": {"carriers": "holes"}, "method": {"name": "Boltzmann equation at a constant relaxation time, on r²SCAN's bands with spin–orbit coupling", "program": "The DFT code and BoltzTraP2 26.3.1", "known_error": "In our only tests with gaps over 1 eV in r²SCAN, on three oxides and TiCoSb, whose gaps reach 2.2 eV, it fell short of all 14 measured coefficients, typically by a third."}, "notes": ["BoltzTraP2 interpolated the bands from 162 k-points that symmetry leaves distinct, and misses further points near the edges by about 1 meV.", "Each mass is that of one parabolic band with as many holes and the same conductivity or Seebeck coefficient.", "The values without an axis are for grains of all orientations side by side.", "While one sign of carrier conducts, the coefficient depends on how the relaxation time changes with energy, and not on its length. The second set of values has scattering in proportion to the density of states, which in doped crystals missed measurements by more, nearly always falling short, and sometimes had the wrong sign.", "Doping only moves the Fermi level in the static crystal's bands, which is crude at 10²¹ per cm³. Phonon drag and polarons are left out, and whether the crystal can be so doped or so heated isn't calculated.", "The remaining notes are on the crystal's structure and ground state.", "The gap of a halide in r²SCAN is typically 25 to 35% too narrow, by our tests."], "caution": "Some of these results are doubtful; see the notes after them.", "structure": {"cell": {"a": 5.923, "c": 4.777}, "sites": [["Tl", "2d", "1/3", "2/3", 0.311], ["Ti", "1a", 0, 0, 0], ["F", "6i", 0.1515, 0.8485, 0.7797]], "relaxed_in": "r²SCAN", "starting_structure": "a calculated one from the Materials Project"}, "values": {"net_doping_per_cm3": [1e+18, 1e+19, 1e+20, 1e+21], "seebeck_coefficient_microvolt_per_K": {"300 K": [716, 518, 324, 151], "600 K": [803, 605, 407, 213], "900 K": [837, 639, 441, 243]}, "seebeck_coefficient_with_scattering_by_density_of_states_microvolt_per_K": {"300 K": [614, 416, 226, 84], "600 K": [744, 546, 350, 173], "900 K": [808, 610, 412, 223]}, "seebeck_coefficient_by_axis_microvolt_per_K": {"a": {"300 K": [722, 524, 330, 158], "600 K": [810, 611, 414, 219], "900 K": [842, 643, 445, 247]}, "c": {"300 K": [693, 495, 301, 121], "600 K": [770, 571, 373, 179], "900 K": [812, 613, 415, 219]}}, "conductivity_over_relaxation_time_1e18_per_ohm_m_s": {"300 K": [0.015, 0.15, 1.5, 13], "600 K": [0.011, 0.11, 1.1, 11], "900 K": [0.0094, 0.094, 0.94, 8.9]}, "conductivity_over_relaxation_time_by_axis_1e18_per_ohm_m_s": {"a": {"300 K": [0.018, 0.18, 1.8, 16], "600 K": [0.014, 0.14, 1.4, 14], "900 K": [0.012, 0.12, 1.2, 12]}, "c": {"300 K": [0.0096, 0.096, 0.93, 7.5], "600 K": [0.0056, 0.056, 0.56, 4.8], "900 K": [0.004, 0.04, 0.4, 3.6]}}, "fermi_level_below_the_valence_band_top_eV": {"300 K": [-0.14, -0.08, -0.02, 0.05], "600 K": [-0.36, -0.24, -0.12, 0.01], "900 K": [-0.59, -0.41, -0.23, -0.05]}, "conductivity_mass_in_electron_masses": {"300 K": [1.8, 1.8, 1.9, 2.1], "600 K": [2.5, 2.5, 2.5, 2.7], "900 K": [3.0, 3.0, 3.0, 3.2]}, "seebeck_mass_in_electron_masses": {"300 K": [5.6, 5.6, 5.7, 6.2], "600 K": [5.5, 5.5, 5.5, 5.4], "900 K": [4.8, 4.8, 4.8, 4.6]}, "highest_power_factor_over_relaxation_time_1e10_W_per_m_K2_s": {"300 K": 31, "600 K": 48, "900 K": 53}, "doping_at_that_power_factor_per_cm3": {"300 K": 1e+21, "600 K": 1e+21, "900 K": 1e+21}, "seebeck_coefficient_at_that_power_factor_microvolt_per_K": {"300 K": 154, "600 K": 213, "900 K": 243}, "gap_of_these_bands_eV": 4.11}, "ground_state": {"method": "r²SCAN", "program": "dft", "energy_above_hull_meV_per_atom": 0, "magnetic_order": "none"}, "notes_on_the_results": {"notes": ["The bands have a gap of 4.11 eV, against a gap of 4.12 eV without spin–orbit coupling.", "Within 0.3 eV of their top, the valence bands have maxima at L (3 valleys), at M (3 valleys, 0.04 eV lower) and at K (2 valleys, 0.10 eV lower). Valleys with a barrier of under 15 meV between them count as one.", "The highest power factor is sought among the dopings of 10¹⁷ to 10²¹ per cm³ that give the coefficient the carriers' own sign, and leave the Fermi level within 0.5 eV of the gap. At 600 and 900 K it is still rising at one of those limits."]}, "run_times": {"this_property": ["r²SCAN+SOC single point with band energies, 2 runs (9 atoms, 80 k-points): 8 s (bands at 51 k-points) and 13 s (bands at 151 k-points) on 16 vCPUs (AMD EPYC).", "BoltzTraP2, band interpolation and Boltzmann transport (9 atoms, 6 bands, 162 irreducible k-points): 4 s on 4 vCPUs (Intel Xeon).", "BoltzTraP2, band interpolation and search for valleys (9 atoms, 6 bands, 162 irreducible k-points): 2 s on 4 vCPUs (Intel Xeon).", "Together these used 6.0 vCPU-minutes."]}}